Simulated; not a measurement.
{"formula": "Ag2VO2(AsO4)", "space_group": "P-1", "property": "point defect", "of": {"defect": "Ni on V's site"}, "method": {"name": "r²SCAN supercell at one k-point, searched from several starting structures in PBEsol, corrected for its size, and set against HSE06's band edges", "program": "VASP 6.6.1, with our DFT code for the band edges and the permittivity, our DFT code for the search for higher spins, and pydefect 0.10.1 for the correction", "known_error": "Twenty-nine levels of Ti to Cu, nearly all in tetrahedral semiconductors, were 0.2 eV from measured ones on average, but both in gaps of over 3.5 eV were 0.8 too high; formation energies were 0.5 eV off for Schottky and Frenkel pairs, nearly all in halides, and a like calculation of neutral oxygen vacancies was 0.8 eV off."}, "notes": ["Charges from +1 to −3 were calculated, in a supercell of 100 atoms whose images lie 9.8 Å apart. There, at one mean-value k-point, away from Γ, VASP relaxed 26 defect structures with PBEsol, and then, with r²SCAN, the best at each charge that the defect held. A relaxation stops, often at its first step in the second functional, once it is predicted to gain under 4 meV more in the first or 8 meV in the second, and that gain is counted. One that runs out of steps may have up to 50 meV left. The size correction (after Kumagai and Oba) uses a static permittivity of 9 to 27 by axis.", "Only the nearest neighbours are listed, so longer bonds may be left out. In such a compound of V, HSE06's gap may be too wide as well as too narrow, and the levels' depths err with it. The edges' error also passes into the formation energies of charged states, and of those with a shallow or localised carrier.", "The remaining notes are on the crystal's structure and ground state.", "r²SCAN puts Cu's and Ag's filled d levels too high, so such a compound's gap is typically 0.8 to 1.5 eV too narrow, and can close."], "caution": "Some of these results are doubtful; see the notes after them.", "structure": {"cell": {"a": 6.424, "b": 6.376, "c": 7.098, "alpha": 92.69, "beta": 115.85, "gamma": 89.47}, "sites": [["Ag", "2i", 0.1098, 0.3851, 0.2106], ["Ag", "2i", 0.3136, 0.5956, 0.6514], ["V", "2i", 0.1196, 0.08, 0.7296], ["As", "2i", 0.3461, 0.8504, 0.1906], ["O", "2i", 0.0022, 0.7952, 0.4999], ["O", "2i", 0.1653, 0.9966, 0.2579], ["O", "2i", 0.2103, 0.2685, 0.9083], ["O", "2i", 0.2259, 0.8114, 0.926], ["O", "2i", 0.3963, 0.6191, 0.3075], ["O", "2i", 0.4075, 0.0053, 0.7201]], "relaxed_in": "r²SCAN", "starting_structure": "a calculated one from the Materials Project"}, "values": {"host_band_gap_eV": 2.91, "stable_charges": null, "transition_levels": [{"charges": "+1/0", "above_valence_band_eV": null, "below_conduction_band_eV": null}, {"charges": "0/-1", "above_valence_band_eV": null, "below_conduction_band_eV": null}, {"charges": "-1/-2", "above_valence_band_eV": 1.7, "below_conduction_band_eV": 1.2}, {"charges": "-2/-3", "above_valence_band_eV": 2.09, "below_conduction_band_eV": 0.82}], "formation_energy_with_fermi_level_at_valence_band_top_eV": {"+1": null, "0": null, "-1": 4.57, "-2": 6.27, "-3": 8.36}, "formation_energy_with_fermi_level_in_mid_gap_eV": 3.12, "growth_for_these_energies": {"favours_the_defect": "most", "chemical_potentials_from_elements_at_0_K_eV": {"Ni": -1.94, "V": -5.98}, "in_equilibrium_with": ["O₂ gas at 1000 K and 1 bar", "solid AgAsO₃ from the Materials Project", "solid Ag₃AsO₄ (structure by analogy)", "solid AgV₃O₈ from Alexandria", "solid NiAs₂O₆ from the Materials Project"]}, "unpaired_electrons": {"+1": null, "0": null, "-1": null, "-2": 1, "-3": 2}}, "ground_state": {"method": "r²SCAN", "program": "our DFT code", "energy_above_hull_meV_per_atom": 1, "magnetic_order": "none"}, "notes_on_the_results": {"notes": ["Aligned by the mean electrostatic potential, HSE06's valence-band top lies 0.77 eV below r²SCAN's, and its conduction-band bottom 0.49 eV above r²SCAN's, whose gap is 1.65 eV with the supercell's settings. Unless it is said below, a deep level stays put while those edges move, so its depth changes by that edge's shift.", "At a charge of −3, with two unpaired electrons and 81% of the atoms' spin on one Ni, it has 6 O at 2.01 to 2.14 Å, where V had 6 O at 1.62 to 2.28 Å, and lies 0.5 Å off the site, and one Ag atom has moved 1.0 Å towards the defect's site. At a charge of −2, with one unpaired electron and 75% of the atoms' spin on one Ni, it has 6 O at 1.84 to 2.11 Å, where V had 5 O at 1.62 to 2.17 Å, and lies 0.5 Å off the site, and one Ag atom has moved 1.0 Å towards the defect's site. At a charge of −1, with two unpaired electrons and 51% of the atoms' spin on one Ni, it has 6 O at 1.79 to 2.07 Å, where V had 5 O at 1.62 to 2.17 Å, and one Ag atom has moved 0.8 Å towards the defect's site. At a charge of 0, with one unpaired electron and 59% of the atoms' spin on one O and one Ag, it has 6 O at 1.82 to 1.99 Å, where V had 5 O at 1.62 to 2.17 Å, and lies 0.3 Å off the site, and one Ag atom has moved 0.9 Å towards the defect's site. At a charge of +1, with two unpaired electrons and 50% of the atoms' spin on one Ni, it has 5 O at 1.82 to 2.01 Å, where V had 4 O at 1.62 to 1.94 Å (of which 1 O is now 2.39 Å away), and lies 0.4 Å off the site, and one O atom has moved 1.4 Å off its site, and two O have formed a bond of 1.34 Å.", "Where a closed shell's last filled and first empty orbitals lay close in energy and were at least partly localised, our DFT code relaxed it in r²SCAN both without spin and as a triplet. For the charge of +1, where they lay 0.53 eV apart, the triplet was then relaxed in VASP too, and there it lies 0.34 eV lower than the closed shell, and so takes its place. The same test on that triplet gave a quintet, which lies 0.13 eV higher than the triplet. So the spin at +1 is unsure in r²SCAN. No state with opposed spins and no net moment was sought.", "The following capture's numbers are only for information, and aren't settled, since the energy of one of its two charges isn't. At a charge of 0 the defect can capture an electron from the conduction-band bottom, which frees 1.62 eV. The atoms then move, by 3.4 amu^½ Å in mass-weighted distance, and give 0.65 eV to phonons, so the emission peaks at 0.97 eV. Of that relaxation, 0.23 eV is the correction for the cell's size, mostly for the ions' polarisation beyond it. The motion and its forces are only those within the cell. By the forces that set off that motion, the phonons' mean energy is 67 meV, and so the Huang–Rhys factor is 9.7. That makes the band 0.49 eV wide at half its height in the cold, and 0.53 eV at 300 K. The two states' parabolas cross 0.36 eV up, which is the classical barrier to capture without light. Any error in HSE06's gap passes into these energies. Stiff modes rule the phonons' mean energy, and far softer ones the atoms' motion, so that Huang–Rhys factor can't be trusted. This isn't the light of a transition within Ni's own d or f shells, which wasn't calculated. The electron is taken from its band's edge, though by this method it first traps itself in this crystal, by 0.31 eV, which would lower the zero-phonon line by as much. In our tests in GaN, this method's emission peaks were 0.15 to 0.9 eV too low.", "Where Ni has a partly filled d or f shell, its levels are less sure, since r²SCAN misplaces such a shell. The spin isn't settled, since with three unpaired electrons the charge of 0 lies only about 0.13 eV higher than with one; and with no unpaired electrons the charge of −1 lies only about 0.13 eV higher than with two.", "This method gives each carrier all of its band edge's move from r²SCAN to HSE06, or none of it, though a carrier may really take a part. Carriers that several atoms near the defect share are given none, which may leave the calculated state too low at a charge of +1, 0 and −1. So the energy at a charge of +1 or 0 turns on that, and isn't settled. That leaves the list of stable charges and the levels (+1/0) and (0/−1) unsettled.", "These numbers aren't settled, and are only for information. The charges that came out stable are +1, 0, −1, −2 and −3. With the Fermi level at the valence-band top, the formation energy came out at 2.40 eV at a charge of +1 and 3.29 eV at 0. Counted from the valence-band top, the runs put the level (+1/0) at 0.89 eV and the level (0/−1) at 1.28 eV.", "O₂ is taken as no richer than at 1000 K and 1 bar, and all else is at 0 K. With the Fermi level less than 0.12 eV below the conduction-band bottom its energy is below zero, so it would form until it had pushed the Fermi level back.", "The remaining notes are on the crystal's structure and ground state.", "The crystal's relaxation moved far from the starting structure."]}, "run_times": {"this_property": ["Our DFT code, r²SCAN single point (20 atoms, 36 k-points): 11 s on 4 vCPUs (AMD EPYC).", "Our DFT code, HSE06 single point with band energies (20 atoms, 36 k-points, bands at 8 k-points): 3.4 min on 16 vCPUs (AMD EPYC).", "Our DFT code, r²SCAN single point with band energies (20 atoms, 72 k-points, bands at 4 k-points): 10 s on 16 vCPUs (AMD EPYC).", "Our DFT code, r²SCAN DFPT Γ-point phonons, permittivity and Born charges with their ground state (20 atoms, 72 k-points, further k-points of its own for the field's response): 2.2 min on 16 vCPUs (AMD EPYC).", "Our DFT code, r²SCAN DFPT Γ-point phonons with their ground state (20 atoms, 240 k-points): 4.2 min on 16 vCPUs (AMD EPYC).", "pydefect, finite-size charge corrections, 34 runs: 2 to 4 s each on 4 vCPUs (AMD EPYC), summing to 90 s.", "Our DFT code, r²SCAN relaxation of a supercell's atoms, to compare its spins, 4 runs (100 atoms, 1 k-point): from 2.7 min (4 steps) to 29 min (spin-polarised, 18 steps) on 4 vCPUs (Intel Xeon), summing to 60 min.", "Its runs, timed or not, include those on the perfect crystal, and any on an element, but not those behind its hull of competing phases."]}}